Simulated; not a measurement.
{"formula": "Ba4Sb2F", "space_group": "I4/mmm", "property": "electric field gradients and quadrupole couplings", "method": {"name": "r²SCAN+rVV10", "program": "dft", "known_error": "In our tests on 74 crystals, 83 quadrupole couplings of various elements lay typically 10% from the measured ones, and within 25% four times in five, though small ones can be far off."}, "notes": ["The gradients are for atoms at rest. Vzz is the tensor's principal value of largest size. A coupling is the size of eQVzz/h, for the isotope's tabulated quadrupole moment Q (Stone, IAEA, INDC(NDS)-0833, 2021). A site's number counts its element's sites in the structure's order.", "Spin–orbit coupling is left out, which can move the gradients at and beside Sb. In our tests it moved some heavy elements' by next to nothing, and Bi's in Bi₂Se₃ by over half."], "caution": "Some of these results are doubtful; see the notes after them.", "structure": {"cell": {"a": 5.226, "c": 18.675}, "sites": [["Ba", "4c", 0, 0.5, 0], ["Ba", "4e", 0, 0, 0.1817], ["Sb", "4e", 0, 0, 0.3665], ["F", "2a", 0, 0, 0]], "relaxed_in": "r²SCAN+rVV10", "starting_structure": "a calculated one from the Alexandria database"}, "values": {"sites": {"Ba1": {"Vzz_1e21_V_per_m2": -2.44, "asymmetry": 0.84, "isotope": "137Ba", "quadrupole_coupling_size_MHz": 13.9, "highest_NQR_line_MHz": 7.74}, "Ba2": {"Vzz_1e21_V_per_m2": 5.26, "asymmetry": 0.0, "isotope": "137Ba", "quadrupole_coupling_size_MHz": 30.0, "highest_NQR_line_MHz": 15.0}, "Sb": {"Vzz_1e21_V_per_m2": -5.68, "asymmetry": 0.0, "Vzz_axis": "along c (towards a neighbouring Ba)", "isotope": "121Sb", "quadrupole_coupling_size_MHz": 74.6, "highest_NQR_line_MHz": 22.4}, "F": {"Vzz_1e21_V_per_m2": 1.66, "asymmetry": 0.0}}}, "ground_state": {"method": "r²SCAN+rVV10", "program": "dft", "energy_above_hull_meV_per_atom": 75, "magnetic_order": "none"}, "notes_on_the_results": {"notes": ["By Löwdin's projections, Sb's p orbital along the axis of Vzz holds 1.33 electrons, and the two across it 1.32 each on average. These counts move charge from anions to cations, so they compare only between sites with like neighbours, and to about 0.03 electron. In our tests an imbalance of under 0.2 electron followed the gradient poorly.", "At Ba1, Ba2 and F, a coarser mesh of k-points may change the gradient by up to a quarter, or by 0.04 × 10²¹ V/m² where it is small.", "Where the asymmetry is near 1, Vzz's sign and axis say little."]}, "run_times": {"this_property": ["r²SCAN+rVV10 single point with electric field gradients, 2 runs (7 atoms): 13 s (800 k-points) and 15 s (1,728 k-points) on 16 vCPUs (Intel Xeon).", "r²SCAN+rVV10 single point (7 atoms, 392 k-points): 30 s on 4 vCPUs (Intel Xeon).", "Together these used 9.5 vCPU-minutes."]}}